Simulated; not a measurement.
{"formula": "Pd4AuAl", "space_group": "C2/m", "property": "Bader charges", "method": {"name": "r²SCAN, with Bader's analysis of the density", "program": "our DFT code", "known_error": "In our tests on over 100 crystals, our DFT code's and VASP's mean charges of an element differed by 0.01 e in the median, and by about 0.3 e at most, in perchlorates, where our DFT code's match a calculation with all the electrons."}, "notes": ["Sites are numbered by element in the order of the structure's list, and are given only where an element's atoms differ by 0.05 e or more.", "A Bader charge is not an oxidation state: in a salt it's usually smaller, and in an alloy it also counts how the atoms share the space.", "Our own script averages the atoms' charges, and gives any maximum of the density on a bond between two like atoms of a non-metal or metalloid to those atoms.", "Electrons between the atoms, as in an electride, count as an atom's unless the density has a maximum there.", "The values leave out spin–orbit coupling."], "values": {"mean_charges_e": {"Pd": -0.38, "Au": -0.32, "Al": 1.85}, "charges_of_unlike_sites_e": {"Pd1": -0.51, "Pd2": -0.26}, "mean_basin_volumes_Å3": {"Pd": 16.5, "Au": 17.8, "Al": 6.7}}, "structure": {"cell": {"a": 9.337, "b": 8.5, "c": 4.701, "beta": 103.85}, "sites": [["Pd", "8j", 0.1136, 0.1587, 0.3525], ["Pd", "8j", 0.1315, 0.3345, 0.8696], ["Au", "4i", 0.371, 0, 0.6313], ["Al", "4i", 0.1315, 0, 0.8644]], "relaxed_in": "r²SCAN", "starting_structure": "a calculated one from the Alexandria database"}, "ground_state": {"method": "r²SCAN", "program": "our DFT code", "energy_above_hull_meV_per_atom": 32, "magnetic_order": "none"}, "run_times": {"this_property": ["Our DFT code, r²SCAN single point with Bader charges (12 atoms, 576 k-points): 10 s on 16 vCPUs (AMD EPYC)."]}}